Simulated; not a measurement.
{"formula": "C8H6CuN8", "space_group": "C2/c", "property": "magnetic ground state among collinear orders", "method": {"name": "r²SCAN+rVV10", "program": "dft", "known_error": "On insulators without a U in our tests, it told rightly whether a magnet has a net moment or is an antiferromagnet in 124 of 135, missed measured ordered moments by 0.4 μB on average, and gave an order to 9 of 22 that really have none. Its competing phases and elements may have used any of our builds. Put on one zero, their energies agreed within 0.13 meV per atom in nine of ten, but about one magnetic run in fifty ended in another state."}, "notes": ["The moments are spins alone, and a site's is that within a sphere whose radius is about 0.4 of its atom's shortest bond.", "A label such as N1 counts that element's sites, in the structure's order.", "This is the lowest state found from 14 collinear starts.", "Without a U, the gap in r²SCAN+rVV10 of a compound with moments on an open d shell can be several times too narrow."], "caution": "Some of these results are doubtful; see the notes after them.", "values": {"magnetic_order": "ferromagnetic", "kind_of_order_is_decided_in_this_method": false, "net_moment_μB_per_formula_unit": 1.0, "magnetisation_T": 0.042, "site_moments_μB": {"Cu": 0.69, "N1": 0.04, "N2": 0.03}}, "structure": {"cell": {"a": 12.884, "b": 7.354, "c": 11.743, "beta": 86.58}, "sites": [["Cu", "4a", 0, 0, 0], ["C", "8f", 0.138, 0.2672, 0.3524], ["C", "8f", 0.1615, 0.4603, 0.1876], ["C", "8f", 0.1959, 0.3984, 0.2916], ["C", "8f", 0.2127, 0.0357, 0.6645], ["N", "8f", 0.0534, 0.2255, 0.9191], ["N", "8f", 0.091, 0.1543, 0.401], ["N", "8f", 0.131, 0.5101, 0.1017], ["N", "8f", 0.1363, -0.018, 0.6289], ["H", "8f", 0.0071, 0.3116, 0.5936], ["H", "8f", 0.1035, 0.2936, -0.0322], ["H", "8f", 0.0903, 0.195, 0.8426]], "relaxed_in": "r²SCAN+rVV10", "starting_structure": "a calculated one from the Materials Cloud three-dimensional crystals database, as copied in the data set Massive Atomic Diversity"}, "ground_state": {"method": "r²SCAN+rVV10", "program": "dft", "energy_above_hull_meV_per_atom": 328}, "notes_on_the_results": {"notes": ["The lowest orders that were compared lie within 1 meV per magnetic atom of each other, so in this method the crystal would order only below about 10 K, if at all, unless other pairs of spins couple more strongly.", "The crystal's relaxation moved far from the starting structure.", "The magnetic order is undecided, since the lowest states are too close to rank with confidence. One of them has opposed spins and no net moment, and the values are for another."]}}